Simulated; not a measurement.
{"fragment": "Ir(CH2CHCH)(CO)3", "formula": "IrC6H4O3", "face": "Ir(111)", "about": "Part of a network of reactions for the thermal atomic layer deposition of Ir on itself. The slab was cut from the crystal at rev-vdW-DF2's lattice (a = 3.859 Å), and is 11.1 Å thick, with its lowest 67% of atoms held. In rev-vdW-DF2's tests of this slab with Cl, CO and an adatom, a finer k-mesh than the energies' moved an energy of adsorption by up to 0.02 eV (1.0%), a wider cell (where the site was the same) by 0.05 eV (2.3%), and more held layers by 0.06 eV (2.9%), where the percentages are of those energies' mean size.", "method": "Plane-wave PAW DFT. rev-vdW-DF2 made the structures and vibrations, from starts that learned potentials proposed, and r²SCAN+rVV10, optB88-vdW and RPBE are single points on those structures. optB88-vdW is close kin to rev-vdW-DF2, so their agreement shows little, and RPBE has no dispersion, so it binds large fragments too weakly. A star marks what is adsorbed. Each fragment is alone in its cell on a clean face, where a film that grows is crowded and rough. Energies are electronic, with no zero-point energy unless they say so. The slab is Ir150, with its lowest 100 atoms held, in a cell of 1.61 nm² by 30 Å, with a dipole correction. Its k-mesh is 2×2 shifted for structures and 3×3 shifted for energies, which are extrapolated from a Gaussian smearing of 0.2 eV. Each energy had a search for lower electronic states. rev-vdW-DF2's also tested for a magnet, and the other methods have spin only where it found one. Free molecules and solids were relaxed in rev-vdW-DF2 too, in cells and meshes of their own, and each method has one cutoff for them and the slab. Atoms count as bonded within 1.22 times the sum of their covalent radii plus 0.1 Å, and hollows of different stacking aren't told apart. Wavenumbers are with the slab held still, so by the reduced mass the stretch of a bond to one of its atoms is too low, by up to about half where that atom is much the lighter.", "search": "The learned potential PET-MAD relaxed 112 starts, which were made by docking it at random sites. It then tried 96 changes to the lowest. Another learned potential relaxed 144 more starts. DFT relaxed 4 of the proposed structures.", "known_errors": ["Against 9 binding energies of H, O and small molecules on Ru, Rh and Ir, derived from measurements, the mean absolute error was 0.33 eV (29% of the mean size) in rev-vdW-DF2, 0.49 (43%) in r²SCAN+rVV10, 0.33 (29%) in optB88-vdW and 0.29 (25%) in RPBE. In rev-vdW-DF2, all of them were too strong. RPBE's error is mostly that of NH₃ and two alkanes, which it binds too weakly or not at all. In rev-vdW-DF2, 7 differences between them of over 0.2 eV (0.61 on average) were 25% off, and 100% had the right sign. So rev-vdW-DF2 missed our pass mark (0.2 eV and 25%, with differences under 50% off and 85% right in sign). Trends between faces are barely tested. No measured case had a halogen, a precursor or a large ligand, or was on Mo or a compound.", "In all 26 whole reactions that were checked against tabulated enthalpies (of metal halides, carbonyls and RuO₄), all four methods put the way from the gaseous precursor to the film too far uphill, by a mean 1.6 to 1.9 eV a molecule (47% to 57% of the mean size). Their spread doesn't show this error, and how it's shared among the steps is unknown.", "A random 75 early fragments were searched again, about three times as hard and from another seed. In rev-vdW-DF2 that found a state over 0.1 eV lower (3% of a mean formation energy) in 6 of them, by at most 0.8 eV. The larger ones among them had had about 50 to 65 starts on PET-MAD, where later ones have 112."], "first_starts_that_became_something_else_on_PET-MAD": {"Ir(CH2CHCH)(CO)2* + CO*": 59, "Ir(CH2CHCH)(CO)* + 2 CO*": 7, "Ir(CO)3* + CH2CHCH*": 3, "Ir(CH2CHC)(CO)2* + CO* + H*": 2, "others": 1}, "formation_energy_eV": {"reaction": "Ir(solid) + 6 CH4(g) + 3 H2O(g) → Ir(CH2CHCH)(CO)3* + 13 H2(g)", "rev-vdW-DF2": 6.33, "r²SCAN+rVV10": 6.92, "optB88-vdW": 6.11, "RPBE": 8.62, "range": "2.51 eV, 36% of their mean size (0.81 eV without RPBE)", "signs": "agree"}, "in_rev-vdW-DF2": {"bonded": "Ir to 3 Ir; C to 1 Ir (×4)", "bonds_to_the_slab_Å": {"Ir1–Ir(s)": [2.69, 2.7, 2.95], "C2–Ir(s)": [2.08], "C4–Ir(s)": [2.29], "C6–Ir(s)": [2.17], "C9–Ir(s)": [1.96]}, "own_bonds_Å": {"Ir1–C2": 2.12, "C2–C4": 1.47, "C4–C6": 1.43, "Ir1–C9": 2.15, "C9–O10": 1.18, "Ir1–C11": 1.89, "C11–O12": 1.15, "Ir1–C13": 1.93, "C13–O14": 1.16}, "bader_charge_e": -0.19, "bader_charges_e": {"Ir1": 0.52, "C2": -0.26, "C4": -0.09, "C6": -0.08, "C9": 0.84, "O10": -1.09, "C11": 0.99, "O12": -1.08, "C13": 0.94, "O14": -1.1}, "work_function_eV": {"clean": 5.75, "with_it": 5.43}, "d_band_centre_of_the_bonded_atoms_when_clean_eV": -2.13, "largest_move_of_a_slab_atom_Å": 0.22, "wavenumbers_cm-1": "42 47 55 71 77 89 99 124 127 222 242 328 346 363 379 416 417 431 455 481 486 499 535 548 592 774 877 914 934 963 1045 1207 1224 1359 1443 1794 1970 2036 2947 2974 3041 3143", "poses_and_their_eV_above_it_on_the_structures_mesh": [["Ir to 3 Ir; C to 1 Ir (×4)", 0.0], ["Ir to 3 Ir; C to 2 Ir; C to 1 Ir (×4)", 0.1]], "structure_Å": "Ir1 0.00 0.00 2.33; C2 0.91 -1.90 2.10; H3 0.31 -2.70 2.56; C4 2.35 -2.21 2.18; H5 2.57 -3.27 2.39; C6 3.45 -1.32 2.33; H7 3.29 -0.30 2.69; H8 4.40 -1.75 2.65; C9 1.71 1.28 2.14; O10 2.21 1.88 3.03; C11 0.11 -0.42 4.17; O12 0.16 -0.70 5.29; C13 -1.16 1.51 2.67; O14 -1.83 2.31 3.17; Ir(s) -1.02 0.95 0.03; Ir(s) 0.38 -1.52 0.13; Ir(s) 1.78 0.98 0.20; Ir(s) 3.19 -1.48 0.19"}, "doubts": ["Some of these results are doubtful; see the notes after them."], "notes_on_the_results": {"doubts": ["In DFT 2 of its 4 starts didn't stay whole, and the lowest of those became Ir(CH2CHCH)(CO)2* + CO*, so this minimum may be a high and short-lived one, whose energy is no guide to how strongly the face binds it."]}, "run_times": ["a search for a fragment's poses with the learned potential PET-MAD (164 atoms): 3,425 s on 16 vCPUs (AMD EPYC).", "relaxations with a learned potential, and not DFT (164 atoms): 47 s on one shared H100.", "rev-vdW-DF2 relaxation of a slab, 5 runs (150 to 164 atoms): 177 to 1,818 s each on 16 vCPUs (AMD EPYC).", "a run of the DFT code that needed more memory, 2 runs (150 to 164 atoms): 260 to 389 s each on 16 vCPUs (AMD EPYC).", "rev-vdW-DF2 single point on a slab, with a search for lower electronic states, 2 runs (150 to 164 atoms): 717 to 962 s each on 32 vCPUs (AMD EPYC).", "r²SCAN+rVV10 single point on a slab, with a search for lower electronic states, 2 runs (150 to 164 atoms): 475 to 1,031 s each on 16 vCPUs (AMD EPYC).", "optB88-vdW single point on a slab, with a search for lower electronic states, 2 runs (150 to 164 atoms): 189 to 503 s each on 16 vCPUs (AMD EPYC).", "RPBE single point on a slab, with a search for lower electronic states, 2 runs (150 to 164 atoms): 123 to 265 s each on 16 vCPUs (AMD EPYC).", "rev-vdW-DF2 single point on a slab, with a search for lower electronic states (150 atoms): 111 s on 16 vCPUs (AMD EPYC).", "rev-vdW-DF2 force constants of an adsorbate by finite differences in the DFT code, 3 runs (164 atoms): 1,416 to 2,699 s each on 16 vCPUs (AMD EPYC)."]}